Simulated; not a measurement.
{"formula": "Cs2LiGdI6", "space_group": "Fm-3m", "property": "electric field gradients and quadrupole couplings", "method": {"name": "r²SCAN+rVV10", "program": "dft", "known_error": "In our tests on 74 crystals, none a known magnet or with a U, 83 quadrupole couplings lay typically 10% from the measured ones, but small ones can be far off, and in four salts with nearly degenerate d orbitals Fe's Mössbauer splittings were mostly 1.6 to 3 times too large."}, "notes": ["The gradients are for atoms at rest. Vzz is the tensor's principal value of largest size. A coupling is the size of eQVzz/h, for the isotope's tabulated quadrupole moment Q (Stone, IAEA, INDC(NDS)-0833, 2021).", "Spin–orbit coupling is left out, which can move the gradients at and beside Gd and I. In our tests it moved some heavy elements' by next to nothing, and Bi's in Bi₂Se₃ by over half.", "The gradients are those of the magnetic state, whose order, uneven filling of the orbitals or slight distortion can give a site a gradient or an asymmetry that the structure's symmetry forbids. Where it makes a site's atoms differ, the largest is given. An NQR line leaves out the hyperfine field of that order, which would split it.", "The remaining notes are on the crystal's structure and ground state.", "The gap of a halide in r²SCAN+rVV10 is typically 25 to 35% too narrow, by our tests.", "With spin–orbit coupling a gap in r²SCAN+rVV10 is usually too narrow, so it needn't be nearer the real one than the gap without.", "r²SCAN+rVV10 can choose the wrong magnetic order, or give one to a crystal that really has none."], "caution": "The crystal's structure or ground state is in some doubt; see the notes after the results.", "structure": {"cell": {"a": 11.901}, "sites": [["Cs", "8c", 0.25, 0.25, 0.25], ["Li", "4a", 0, 0, 0], ["Gd", "4b", 0.5, 0.5, 0.5], ["I", "24e", 0.2463, 0, 0]], "relaxed_in": "r²SCAN+rVV10", "starting_structure": "a calculated one from the Open Quantum Materials Database"}, "values": {"sites": {"Cs": {"Vzz_1e21_V_per_m2": 0.0}, "Li": {"Vzz_1e21_V_per_m2": 0.0}, "Gd": {"Vzz_1e21_V_per_m2": 0.0}, "I": {"Vzz_1e21_V_per_m2": 14.4, "asymmetry": 0.0, "Vzz_axis": "along ⟨100⟩ (along its bonds to Gd and Li)", "isotope": "127I", "quadrupole_coupling_size_MHz": 240, "highest_NQR_line_MHz": 71.9}}}, "ground_state": {"method": "r²SCAN+rVV10", "program": "dft", "energy_above_hull_meV_per_atom": 1, "magnetic_order": "ferromagnetic", "kind_of_order_is_decided_in_this_method": false}, "notes_on_the_results": {"notes": ["Among the atoms of I, Vzz lies along 3 different directions.", "By Löwdin's projections, I's p orbital along the axis of Vzz holds 1.75 electrons, and the two across it 1.83 each on average. These counts move charge from anions to cations, so they compare only between sites with like neighbours, and to about 0.03 electron. In our tests an imbalance of under 0.2 electron followed the gradient poorly.", "The remaining notes are on the crystal's structure and ground state.", "The magnetic order is undecided, since the lowest states are too close to rank with confidence. The spins lie 8.4 Å or more apart and hardly couple, so they would be paramagnetic at all but the lowest temperatures."]}, "run_times": {"this_property": ["r²SCAN+rVV10 single point with electric field gradients (10 atoms, 128 k-points, spin-polarised): 1.8 min on 4 vCPUs (Intel Xeon).", "r²SCAN+rVV10 single point (10 atoms, 128 k-points, spin-polarised): 1.8 min on 4 vCPUs (Intel Xeon).", "Together these used 15 vCPU-minutes."]}}